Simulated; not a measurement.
{"series": "The residual resistivity of Al3Sc (L12) with Zr on sites of Sc", "what_changes": "their number", "about": "These values are gathered from the members' own records, and the series may have further members that aren't given here. A pair of members is compared in the methods that have both. The methods disagree on it if two put it in opposite orders, each by more than any stated margin, and it's otherwise too close to tell if one is within that margin. Signs are counted likewise. A percentage is null where the mean size is within the margin. Agreement between methods doesn't show that they're right.", "quantities": [{"quantity": "the residual resistivity, in µΩ·cm", "methods_and_checks": ["The Kubo–Greenwood formula on plane-wave DFT in VASP, with our own extrapolation from an added scattering rate η to none, in three random supercells of about 200 sites, with their atoms at rest after relaxations by a learned potential and then PBEsol. The cells' scatter leaves a value unsure by several per cent or more, in all the methods alike, so close members' order is unsure. We didn't calculate whether a crystal would hold so much disorder. We compared about 680 of our results with about 3 defects for each 100 sites, in PBEsol, with the dilute limit by another method and program, which they needn't match exactly. In hosts with ample carriers, about 530 defects with no spin gave a median of 0.99 times that limit, with four fifths between 0.78 and 1.22 times, and all between 0.3 and 2.5. Another 70 weak scatterers, whose limit is under 5 µΩ·cm, gave 0.8 to 2.3 times, and 34 that were run with spin 0.2 to 1.9. In semimetals and other hosts with few carriers, 46 gave 0.1 to 3.3 times. That leaves out the cases that we call unresolved and ten whose guests lay in another place, and no larger amount was compared. The functionals share these errors, so their spread is no bound on them. This method narrowly passed its lab check on crystals. r²SCAN (or PBEsol, for three with moments) was off by a factor of 1.32 on average, where our limit for passing is 1.35, against the measured residual resistivities of 21 crystals with 2 to 26% of vacancies or solutes. It gave 0.6 to 1.3 times the measured value, but 3.5 times for one nitride whose perfect crystal is unstable. It put in the right order all ten pairs that differ only in amount, and whose measured values differ by over 20%. None had interstitials or exchanged atoms, and none was of NiAl, TiN, Ru, Mo, Rh or Ir."], "members": [{"member": "2.9 for each 100 of all its sites, which is 12% of its Sc sites", "note": "In r²SCAN, PBEsol and LDA the cells differ so much that the value is over 15% unsure. In r²SCAN, PBEsol and LDA a higher range of η moves the value by over 20%.", "r²SCAN": 4.3, "PBEsol": 4.4, "LDA": 4.3}, {"member": "5.8 for each 100 of all its sites, which is 23% of its Sc sites", "note": "In r²SCAN, PBEsol and LDA a higher range of η moves the value by over 20%.", "r²SCAN": 6.3, "PBEsol": 6.3, "LDA": 6.1}, {"member": "12.0 for each 100 of all its sites, which is 48% of its Sc sites", "note": "In r²SCAN, PBEsol and LDA a higher range of η moves the value by over 20%.", "r²SCAN": 10.6, "PBEsol": 10.1, "LDA": 9.8}], "agreement": {"margin": 2.0, "all methods": {"on_each_member's_sign": {"agree": 3, "disagree": 0}, "on_each_pair's_order": {"agree": 2, "disagree": 0, "too_close_to_tell": 1}}, "PBEsol against r²SCAN": {"on_each_member's_sign": {"agree": 3, "disagree": 0}, "on_each_pair's_order": {"agree": 2, "disagree": 0, "too_close_to_tell": 1}, "mean_difference": -0.133, "mean_absolute_difference_as_percent_of_the_mean_size": 2.8, "mean_absolute_difference_in_changes_between_members_as_percent_of_their_mean_size": 9.5}, "LDA against r²SCAN": {"on_each_member's_sign": {"agree": 3, "disagree": 0}, "on_each_pair's_order": {"agree": 2, "disagree": 0, "too_close_to_tell": 1}, "mean_difference": -0.333, "mean_absolute_difference_as_percent_of_the_mean_size": 4.7, "mean_absolute_difference_in_changes_between_members_as_percent_of_their_mean_size": 12.7}}}]}